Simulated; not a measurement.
{"formula": "Ge(SeO3)2", "space_group": "Pa-3", "property": "point defect", "of": {"defect": "F on O's site"}, "method": {"name": "HSE06 supercell at one k-point, with the atoms held where r²SCAN left them after a search in PBEsol, and corrected for its size", "program": "VASP 6.6.1, with our DFT code for the band gap and the permittivities, and pydefect 0.10.1 for the correction"}, "notes": ["Charges from +1 to −1 were calculated, in a supercell of 72 atoms whose images lie 11.0 Å apart. There, at one mean-value k-point, away from Γ, VASP relaxed eleven defect structures with PBEsol, and then, with r²SCAN, the best at each charge that the defect held. A relaxation stops, often at its first step in the second functional, once it is predicted to gain under 4 meV more in the first or 8 meV in the second, and that gain is counted. One that runs out of steps may have up to 50 meV left. The size correction (after Kumagai and Oba) uses a static permittivity of 7.7.", "Only the nearest neighbours are listed, so longer bonds may be left out.", "The remaining notes are on the crystal's structure and ground state.", "The gap in r²SCAN is typically 20 to 30% too narrow, by our tests."], "caution": "Some of these results are doubtful; see the notes after them.", "values": {"host_band_gap_eV": 5.09, "stable_charges": [1, 0, -1], "transition_levels": [{"charges": "+1/0", "above_valence_band_eV": 2.76, "below_conduction_band_eV": 2.33}, {"charges": "0/-1", "above_valence_band_eV": 4.13, "below_conduction_band_eV": 0.96}]}, "structure": {"cell": {"a": 7.799}, "sites": [["Ge", "4a", 0, 0, 0], ["Se", "8c", 0.3297, 0.3297, 0.3297], ["O", "24d", 0.0279, 0.7384, 0.4699]], "relaxed_in": "r²SCAN", "starting_structure": "a calculated one from the Materials Project"}, "ground_state": {"method": "r²SCAN", "program": "our DFT code", "energy_above_hull_meV_per_atom": 5, "magnetic_order": "none"}, "notes_on_the_results": {"notes": ["VASP then ran HSE06 on three of the defect's structures and on the perfect cell, with the atoms held. Those are the states that were stable in r²SCAN or might become so, and the hybrid hasn't tested any other charge. The valence-band top is the perfect cell's highest level, moved by r²SCAN's step from its k-point to the true top, and the gap of 5.1 eV is HSE06's by our DFT code.", "As the Fermi level rises through the gap, the defect's charge goes from +1 to 0, then −1. (+1/0) lies 2.76 eV above the valence-band top and 2.33 eV below the conduction-band bottom. (0/−1) lies 4.13 eV above the valence-band top and 0.96 eV below the conduction-band bottom.", "Counting from the valence-band top, the study from r²SCAN's energies, in the same gap, has (+1/0) at 2.70 eV; (0/−1) at 4.10 eV.", "At a charge of +1, it has 1 Se at 1.87 Å and 1 Ge at 2.15 Å, where O had 1 Se at 1.71 Å and 1 Ge at 1.89 Å, and lies 0.3 Å off the site. At a charge of 0, with one unpaired electron and 66% of the atoms' spin on one Se, it has 1 Ge at 1.81 Å, where O had 1 Se at 1.71 Å and 1 Ge at 1.89 Å (of which 1 Se is now 2.54 Å away), and lies 0.4 Å off the site. At a charge of −1, it has 1 Ge at 1.81 Å, where O had 1 Se at 1.71 Å and 1 Ge at 1.89 Å (of which 1 Se is now 2.76 Å away), and lies 0.7 Å off the site.", "HSE06 often makes so wide a gap too narrow, by a few tenths of an eV or, in the widest, by over 2 eV, so levels may lie further from one edge or both than is given, and one just inside the true gap may be missed.", "The remaining notes are on the crystal's structure and ground state.", "The crystal lies 5 meV per atom above another structure of this formula, one from the Materials Project in space group P2_1/c."], "on_the_method": {"known_error": "Twenty donors' levels were 0.13 eV from measured ones on average, but the eight deeper than 0.1 eV were 0.3 off and the worst 1.2."}}, "run_times": {"this_property": ["Our DFT code, r²SCAN single point (36 atoms, 3×3×3 k-mesh): 11 s on 4 vCPUs (AMD EPYC).", "Our DFT code, HSE06 single point with band energies (36 atoms, 3×3×3 k-mesh, bands at 1 k-point): 56 s on 16 vCPUs (AMD EPYC).", "Our DFT code, r²SCAN single point with band energies (36 atoms, 54 k-points, bands at 4 k-points): 21 s on 4 vCPUs (AMD EPYC).", "Our DFT code, r²SCAN DFPT Γ-point phonons, permittivity and Born charges with their ground state (36 atoms, 3×3×3 k-mesh, further k-points of its own for the field's response): 76 s on 16 vCPUs (AMD EPYC).", "pydefect, finite-size charge corrections, 12 runs: 2 to 3 s each on 4 vCPUs (AMD EPYC), summing to 27 s.", "Its runs, timed or not, include those on the perfect crystal, and the semilocal search for the defect's structures."]}}